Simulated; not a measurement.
{"formula": "Sc2CoCu", "space_group": "Fm-3m", "property": "altermagnetism and spin splitting", "method": {"name": "r²SCAN", "program": "dft", "known_error": "Its classing of a given order agreed with a second analysis for all 137 antiferromagnets in our tests, so it is as sure as the calculated order and structure."}, "notes": ["The remaining notes are on the crystal's structure and ground state.", "r²SCAN puts the magnetic metals Cr, Fe and Co too low in energy beside many of their compounds, so one that has been made can seem unstable, most of all where that element is among its competing phases.", "r²SCAN can give a metal moments that are too large, or that the real one lacks, and can choose the wrong order."], "caution": "The crystal's structure or ground state is in some doubt; see the notes after the results.", "structure": {"cell": {"a": 6.393}, "sites": [["Sc", "8c", 0.25, 0.25, 0.25], ["Co", "4a", 0, 0, 0], ["Cu", "4b", 0.5, 0.5, 0.5]], "relaxed_in": "r²SCAN", "starting_structure": "a calculated one from the Materials Project"}, "values": {"is_altermagnet": false, "largest_spin_moment_within_a_sphere_μB": 1.35}, "ground_state": {"method": "r²SCAN", "program": "dft", "energy_above_hull_meV_per_atom": 40, "magnetic_order": "antiferromagnetic"}, "notes_on_the_results": {"notes": ["In the calculated order, spins are opposed in 2/3 of the Co–Co pairs at 4.52 Å and in 1/3 at 6.39 Å. The real crystal's pattern can be another.", "It isn't an altermagnet, since a translation takes one spin's atoms to the other's, which makes the two spins' bands the same at every k-point. None of the orders that were searched is one.", "The remaining notes are on the crystal's structure and ground state.", "The crystal lies 40 meV per atom above another structure of this formula, one from Alexandria in space group P4/mmm.", "In its magnetic order, a distortion strains the crystal by up to 1.9%, which is averaged out in the structure that is given."]}}